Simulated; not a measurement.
{"series": "RhH*, on the clean faces of conductors", "what_changes": "the face", "about": "These values are gathered from the members' own records, and the series may have further members that aren't given here. A pair of members is compared in the methods that have both. The methods disagree on it if two put it in opposite orders, each by more than any stated margin, and it's otherwise too close to tell if one is within that margin. Signs are counted likewise. A percentage is null where the mean size is within the margin. Agreement between methods doesn't show that they're right.", "quantities": [{"quantity": "the energy of Rh(solid) + 0.5 H2(g) → RhH*, in eV", "methods_and_checks": ["Plane-wave PAW DFT. rev-vdW-DF2 made the structures and vibrations, from starts that learned potentials proposed, and r²SCAN+rVV10, optB88-vdW and RPBE are single points on those structures. optB88-vdW is close kin to rev-vdW-DF2, so their agreement shows little, and RPBE has no dispersion, so it binds large fragments too weakly. A star marks what is adsorbed. Each fragment is alone in its cell on a clean face, where a film that grows is crowded and rough. Energies are electronic, with no zero-point energy unless they say so. Against 9 binding energies of H, O and small molecules on Ru, Rh and Ir, derived from measurements, the mean absolute error was 0.33 eV (29% of the mean size) in rev-vdW-DF2, 0.49 (43%) in r²SCAN+rVV10, 0.33 (29%) in optB88-vdW and 0.29 (25%) in RPBE. In rev-vdW-DF2, all of them were too strong. RPBE's error is mostly that of NH₃ and two alkanes, which it binds too weakly or not at all. In rev-vdW-DF2, 7 differences between them of over 0.2 eV (0.61 on average) were 25% off, and 100% had the right sign. So rev-vdW-DF2 missed our pass mark (0.2 eV and 25%, with differences under 50% off and 85% right in sign). Trends between faces are barely tested. No measured case had a halogen, a precursor or a large ligand, or was on Mo or a compound. In all 26 whole reactions that were checked against tabulated enthalpies (of metal halides, carbonyls and RuO₄), all four methods put the way from the gaseous precursor to the film too far uphill, by a mean 1.6 to 1.9 eV a molecule (47% to 57% of the mean size). Their spread doesn't show this error, and how it's shared among the steps is unknown."], "members": [{"member": "MnP-type RhSi(011)", "rev-vdW-DF2": 0.23, "r²SCAN+rVV10": 0.19, "optB88-vdW": 0.24, "RPBE": 0.24}, {"member": "Rh(111)", "rev-vdW-DF2": 0.99, "r²SCAN+rVV10": 0.94, "optB88-vdW": 0.95, "RPBE": 0.9}, {"member": "RhAl(110)", "rev-vdW-DF2": 0.53, "r²SCAN+rVV10": 0.5, "optB88-vdW": 0.48, "RPBE": 0.4}], "agreement": {"margin": 0.05, "all methods but RPBE": {"on_each_member's_sign": {"agree": 3, "disagree": 0}, "on_each_pair's_order": {"agree": 3, "disagree": 0}}, "all methods": {"on_each_member's_sign": {"agree": 3, "disagree": 0}, "on_each_pair's_order": {"agree": 3, "disagree": 0}}, "r²SCAN+rVV10 against rev-vdW-DF2": {"on_each_member's_sign": {"agree": 3, "disagree": 0}, "on_each_pair's_order": {"agree": 3, "disagree": 0}, "mean_difference": -0.04, "mean_absolute_difference_as_percent_of_the_mean_size": 6.9, "mean_absolute_difference_in_changes_between_members_as_percent_of_their_mean_size": 2.6}, "optB88-vdW against rev-vdW-DF2": {"on_each_member's_sign": {"agree": 3, "disagree": 0}, "on_each_pair's_order": {"agree": 3, "disagree": 0}, "mean_difference": -0.0267, "mean_absolute_difference_as_percent_of_the_mean_size": 5.7, "mean_absolute_difference_in_changes_between_members_as_percent_of_their_mean_size": 7.9}, "RPBE against rev-vdW-DF2": {"on_each_member's_sign": {"agree": 3, "disagree": 0}, "on_each_pair's_order": {"agree": 3, "disagree": 0}, "mean_difference": -0.07, "mean_absolute_difference_as_percent_of_the_mean_size": 13.1, "mean_absolute_difference_in_changes_between_members_as_percent_of_their_mean_size": 18.4}}}]}